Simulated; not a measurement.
{"formula": "PtSnP", "space_group": "P2_1/c", "property": "band gap", "method": {"name": "HSE06, without phonons or spin–orbit coupling, but for the values that name the coupling", "program": "dft", "known_error": "In our tests on nine compounds of Pd, Pt or Ir without moments, none an oxide, fluoride or chloride, HSE06 missed the measured gap by 0.3 eV on average, either way."}, "notes": ["HSE06's band edges were sought on its k-mesh, at points where the ground state's bands lie at or near their edges, and where its own levels pointed to a narrower gap. So a place that symmetry doesn't fix is usually taken from those bands, and is only rough.", "The change that spin–orbit coupling makes to the gap is from HSE06 made self-consistent with it.", "Coordinates of k are in the reciprocal axes of the conventional cell."], "caution": "The crystal's structure or ground state is in some doubt; see the notes after the results.", "structure": {"cell": {"a": 6.33, "b": 6.295, "c": 6.351, "beta": 113.52}, "sites": [["Pt", "4e", 0.2058, 0.0175, 0.2037], ["Sn", "4e", 0.3425, 0.6265, 0.1404], ["P", "4e", 0.153, 0.1327, 0.8256]], "relaxed_in": "r²SCAN", "starting_structure": "a calculated one from the Alexandria database"}, "values": {"band_gap_eV": 0.11, "gap_type": "indirect", "valence_top_at": "near k = (0.35, 0, 0.24)", "conduction_bottom_at": "zone-boundary point k = (0.5, 0, 0)", "least_direct_gap_eV": 0.71, "least_direct_gap_at": "zone-boundary point k = (0.5, 0, 0)", "band_gap_with_spin_orbit_eV": 0.16, "least_direct_gap_with_spin_orbit_eV": 0.68}, "ground_state": {"method": "r²SCAN", "program": "dft", "energy_above_hull_meV_per_atom": 62, "band_gap_eV": 0.0, "band_gap_with_spin_orbit_eV": 0.0, "magnetic_order": "none"}, "notes_on_the_results": {"notes": ["At their nearest, the two edges' k-points lie 0.24 Å⁻¹ apart.", "The remaining notes are on the crystal's structure and ground state.", "The ground state's bands, in r²SCAN, touch or overlap only slightly, and that functional can close a real gap."]}, "run_times": {"this_property": ["HSE06 single point with band energies, 12 runs (12 atoms): from 11 s (3×3×3 k-mesh, bands at 8 k-points) to 47 s (3×3×3 k-mesh, bands at 7 k-points) on 16 vCPUs, summing to 4.5 min.", "HSE06+SOC single point with band energies, 2 runs (12 atoms, 40 k-points): 87 s (bands at 2 k-points) and 5.2 min (bands at 5 k-points) on 32 vCPUs (Intel Xeon).", "Together these used 4.7 vCPU-hours."]}}